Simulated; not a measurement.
{"formula": "Sr3CaZn4", "space_group": "P4/mmm", "property": "electric field gradients and quadrupole couplings", "method": {"name": "r²SCAN", "program": "dft", "known_error": "In our tests on 74 crystals, 83 quadrupole couplings of various elements lay typically 10% from the measured ones, and within 25% four times in five, though small ones can be far off."}, "notes": ["The gradients are for atoms at rest. Vzz is the tensor's principal value of largest size. A coupling is the size of eQVzz/h, for the isotope's tabulated quadrupole moment Q (Stone, IAEA, INDC(NDS)-0833, 2021). A site's number counts its element's sites in the structure's order."], "caution": "Some of these results are doubtful; see the notes after them.", "values": {"sites": {"Sr1": {"Vzz_1e21_V_per_m2": -0.44, "asymmetry": 0.0, "isotope": "87Sr", "quadrupole_coupling_size_MHz": 3.26, "highest_NQR_line_MHz": 0.544}, "Sr2": {"Vzz_1e21_V_per_m2": -0.46, "asymmetry": 0.0, "isotope": "87Sr", "quadrupole_coupling_size_MHz": 3.36, "highest_NQR_line_MHz": 0.56}, "Ca": {"Vzz_1e21_V_per_m2": 1.34, "asymmetry": 0.0, "isotope": "43Ca", "quadrupole_coupling_size_MHz": 1.33, "highest_NQR_line_MHz": 0.284}, "Zn1": {"Vzz_1e21_V_per_m2": 0.08, "asymmetry": 0.0, "Vzz_axis": "along c", "isotope": "67Zn", "quadrupole_coupling_size_MHz": 0.246, "highest_NQR_line_MHz": 0.074}, "Zn2": {"Vzz_1e21_V_per_m2": -0.56, "asymmetry": 0.0, "Vzz_axis": "along c (towards a neighbouring Zn)", "isotope": "67Zn", "quadrupole_coupling_size_MHz": 1.66, "highest_NQR_line_MHz": 0.498}}}, "structure": {"cell": {"a": 3.845, "c": 15.183}, "sites": [["Sr", "1a", 0, 0, 0], ["Sr", "2g", 0, 0, 0.2573], ["Ca", "1b", 0, 0, 0.5], ["Zn", "2h", 0.5, 0.5, 0.1283], ["Zn", "2h", 0.5, 0.5, 0.393]], "relaxed_in": "r²SCAN", "starting_structure": "a calculated one from the Alexandria database"}, "ground_state": {"method": "r²SCAN", "program": "dft", "energy_above_hull_meV_per_atom": 45, "magnetic_order": "none"}, "notes_on_the_results": {"notes": ["At Zn1, a coarser mesh of k-points changes the gradient by 19%.", "At Zn2, a coarser mesh of k-points changes the gradient by 8%.", "At Sr1, Sr2 and Ca, a coarser mesh of k-points may change the gradient by up to a quarter, or by 0.04 × 10²¹ V/m² where it is small."]}, "run_times": {"this_property": ["r²SCAN single point with electric field gradients (8 atoms, 1,800 k-points): 14 s on 16 vCPUs (AMD EPYC).", "r²SCAN single point with electric field gradients (8 atoms, 864 k-points): 23 s on 4 vCPUs (AMD EPYC).", "Together these used 5.3 vCPU-minutes."]}}